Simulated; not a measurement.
{"formula": "CoIrBi6", "space_group": "C2/m", "property": "orbital make-up of the electronic states", "method": {"name": "r²SCAN+rVV10, with Löwdin's projections of the states", "program": "our DFT code", "known_error": "In our tests on 61 crystals, our DFT code and VASP agreed within 0.05 eV on a centre and 1 point on a share nine times in ten, but another choice of orbitals often changes a share by 10 to 60% of itself, and typically moves a centre by 0.1 eV, or by 0.3 for an early metal's d and 0.7 for a metal's p."}, "notes": ["Our DFT code projects the states on free atoms' orbitals, made orthogonal by Löwdin's method, and our own script averages over energy, so counts and shares are approximate.", "A shell's centre is the mean energy of the middle 80% of its filled states, over all its element's atoms, and its marks are the means around their 10% and 90% points. Its count includes its share of the bonds, so a formally empty shell has one too.", "Energies are from the Fermi level, and states are counted down to −12 eV, or −17 for Bi 6s and Bi 6p. A shell may have gaps between its marks, so its centre is a mean and needn't be a level. Weight in a distant band can pull a mark far out, and the centre too.", "Densities of states are of both spins, and are converged to about 5%, except beside narrow peaks and in dips. Those at the Fermi level are averaged over about 0.1 eV, so beside a steep edge they take in its tail.", "The rest of the states lies in shells that aren't named, such as most elements' outer s, or in no orbital, as between the atoms. Most metals' empty p shells aren't projected on, so their neighbours' counts and shares take in part of that weight.", "These states are calculated without spin–orbit coupling, which would split Bi 6p and Ir 5d.", "The remaining notes are on the crystal's structure and ground state.", "r²SCAN puts the magnetic metals Cr, Fe and Co too low in energy beside many of their compounds, so one that has been made can seem unstable, most of all where that element is among its competing phases."], "caution": "The crystal's structure or ground state is in some doubt; see the notes after the results.", "structure": {"cell": {"a": 13.457, "b": 9.558, "c": 9.553, "beta": 134.74}, "sites": [["Co", "4e", 0.25, 0.25, 0], ["Ir", "4f", 0.25, 0.25, 0.5], ["Bi", "4i", 0.1555, 0, 0.3166], ["Bi", "4i", 0.1615, 0, 0.9897], ["Bi", "8j", 0.0062, 0.3332, 0.665], ["Bi", "8j", 0.1668, 0.3411, 0.1614]], "relaxed_in": "r²SCAN+rVV10", "starting_structure": "a calculated one from the Alexandria database"}, "values": {"filled_shells": {"Co 3d": {"electrons_per_atom": 8.0, "centre_eV": -1.37, "lower_mark_eV": -2.7, "upper_mark_eV": -0.6}, "Ir 5d": {"electrons_per_atom": 8.2, "centre_eV": -2.58, "lower_mark_eV": -4.4, "upper_mark_eV": -1.1}, "Bi 6s": {"electrons_per_atom": 1.8, "centre_eV": -10.81, "lower_mark_eV": -12.5, "upper_mark_eV": -7.1}, "Bi 6p": {"electrons_per_atom": 3.2, "centre_eV": -2.72, "lower_mark_eV": -6.4, "upper_mark_eV": -0.6}}, "states_at_the_fermi_level_per_eV_per_atom": 0.045, "mean_states_per_eV_per_atom_in_ranges_from_the_fermi_level": {"−1.5 to 0 eV": 1.02, "−0.3 to 0 eV": null, "0 to 0.3 eV": 0.029, "0 to 1.5 eV": 0.38}, "shares_at_the_fermi_level_percent": {"Bi 6p": 74, "Co 3d": 12, "Ir 5d": 7, "Bi 6s": 3, "the rest": 4}, "states_at_the_fermi_level_per_eV_per_atom_of_its_element": {"Co 3d": 0.043, "Ir 5d": 0.025, "Bi 6s": 0.002, "Bi 6p": 0.044}}, "ground_state": {"method": "r²SCAN+rVV10", "program": "our DFT code", "energy_above_hull_meV_per_atom": 65, "magnetic_order": "none"}, "notes_on_the_results": {"notes": ["No value is given for the mean density of states from −0.3 to 0 eV, since the k-mesh may be too coarse for it.", "Within 1.5 eV of the Fermi level the density of states, per eV and atom and averaged over about 0.1 eV, is highest (1.42) at −0.95 eV. Within 1.5 eV of the Fermi level it is lowest (0.024) at +0.10 eV.", "The remaining notes are on the crystal's structure and ground state.", "The ground state's bands, in r²SCAN+rVV10, touch or overlap only slightly, and that functional can close a real gap."]}, "run_times": {"this_property": ["Our DFT code, r²SCAN+rVV10 single point with density of states (16 atoms, 6×6×6 k-mesh, 10×10×10 k-mesh for the density of states): 90 s on 16 vCPUs (AMD EPYC)."]}}